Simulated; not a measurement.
{"formula": "BaCrF5", "space_group": "C2/c", "property": "refractive index and optical absorption", "method": {"name": "r²SCAN+U by independent particles, moved to HSE06's gap, without excitons, local fields, phonons or spin–orbit coupling", "program": "dft", "known_error": "We have no test on magnets, and in our tests on 54 other crystals with direct gaps over 1.2 eV, it missed the refractive index measured below the gap by 3% on average."}, "notes": ["In a magnet one shift for all transitions is crude, and those within an ion's own shell, which colour many such crystals, are missing.", "The onsets share the error of HSE06's gap. In our tests on 44 magnetic insulators of 3d metals, HSE06 missed the measured gap, mostly an edge of absorption, by 0.7 eV on average, and was usually too wide.", "Coordinates of k are in the reciprocal axes of the conventional cell.", "The remaining notes are on the crystal's structure and ground state.", "In our tests on five chlorides and bromides, the gap in r²SCAN with a U was up to 1.5 eV too narrow. We have tested no fluoride, whose gap may be several eV too narrow.", "r²SCAN+U can choose the wrong magnetic order, or give one to a crystal that really has none."], "caution": "The crystal's structure or ground state is in some doubt; see the notes after the results.", "values": {"refractive_index_at_long_wavelengths": 1.47, "electronic_permittivity": 2.16, "refractive_index_at_589_nm": 1.48, "refractive_index_at_589_nm_by_polarisation": {"along c": 1.46, "along b": 1.48, "perpendicular to the bc plane": 1.5}, "birefringence_at_long_wavelengths": 0.032, "birefringence_at_589_nm": 0.033, "abbe_number": 72, "onset_of_direct_absorption_at_1_per_μm_eV": 6.86, "onset_above_band_gap_eV": 1.87, "onset_of_direct_absorption_at_10_per_μm_eV": 8.58, "direct_absorption_at_589_nm_per_μm": 0, "efficiency_of_an_ideal_solar_cell_0.5_μm_thick_by_direct_absorption_percent": 0.0}, "structure": {"cell": {"a": 9.626, "b": 7.073, "c": 7.866, "beta": 113.99}, "sites": [["Ba", "4e", 0, 0.4516, 0.25], ["Cr", "4a", 0, 0, 0], ["F", "4e", 0, 0.0545, 0.25], ["F", "8f", 0.0226, 0.2662, 0.975], ["F", "8f", 0.2116, 0.0323, 0.6085]], "relaxed_in": "r²SCAN+U (U = 1 eV on Cr)", "starting_structure": "a calculated one from the Alexandria database"}, "ground_state": {"method": "r²SCAN+U", "program": "dft", "energy_above_hull_meV_per_atom": 95, "magnetic_order": "antiferromagnetic"}, "notes_on_the_results": {"notes": ["Every transition is moved up by 1.80 eV, which makes the least direct gap 4.99 eV, as in HSE06. That is also its band gap.", "The transition across r²SCAN+U's least direct gap, at the zone-boundary point k = (1, 0, 0), is forbidden or nearly so: its Kane energy 2|p|²/m is under 0.01 eV. No transition at that point up to 3.0 eV higher has a mean Kane energy of 1 eV.", "Direct absorption that is under 1 per μm, but can still matter in a thick piece, begins at the least direct gap of 4.99 eV.", "Some polarisation reaches 1 per μm at 6.73 eV, and at 7.48 eV all of them do, a spread of 0.75 eV. The first polarisation lies at 14° from c and the last perpendicular to the bc plane, 75° apart. In between, the strongest absorption falls back to 0.10 per μm, at 6.82 eV.", "Up to 12 eV, the mean ε₂, smoothed by 0.1 eV, has peaks of 2.2 at 9.2 eV and 2.5 at 10.1 eV.", "The remaining notes are on the crystal's structure and ground state.", "The crystal lies 95 meV per atom above another structure of this formula, one from the Materials Project in space group P2_12_12_1.", "In rougher runs, whose k-points may differ, another magnetic order lies only 3.0 meV per Cr above the one that is given, and has a gap in r²SCAN+U that is about 0.4 eV narrower."]}, "run_times": {"this_property": ["HSE06 single point with band energies (14 atoms, 30 k-points, bands at 6 k-points, spin-polarised): 30 s on 16 vCPUs (AMD EPYC).", "r²SCAN+U single point with independent-particle optics, 2 runs (14 atoms, 192 k-points, spin-polarised): 62 s (1 k-point for the optics, 45 empty bands) and 41 min (70 empty bands, k·p interpolation between the k-points) on 16 vCPUs (AMD EPYC).", "Together these used 11 vCPU-hours."]}}